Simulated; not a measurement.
{"formula": "Lu2GeO5", "space_group": "P2_1/c", "property": "electronic permittivity and Born charges", "method": {"name": "HSE06 perturbation theory, with the ions held, on the structure from r²SCAN", "program": "dft", "known_error": "In our tests of HSE06 on 19 crystals without moments, the electronic permittivity was typically 2% from the measured one, and at worst 35% too low."}, "notes": ["The indices and the reflectance, at normal incidence, hold well below the gap and above the vibrations, and the polarisability is by Clausius and Mossotti's relation. A single permittivity is a mean over directions, and the single index and the reflectance follow from the mean electronic permittivity. The principal indices are listed lowest first, and the birefringence is their spread.", "Tensors have x along a and y in the plane of a and b, and a Born tensor is that of the atom at its site's listed position, with a row for each direction of the field. An element's sites are numbered in the structure's order.", "The structure's stability wasn't tested in HSE06.", "The remaining notes are on the crystal's structure and ground state.", "The gap in r²SCAN is typically 20 to 30% too narrow, by our tests."], "values": {"electronic_permittivity": 3.49, "refractive_index": 1.87, "principal_refractive_indices": [1.838, 1.875, 1.892], "birefringence": 0.054, "reflectance_below_the_gap": 0.092, "electronic_polarisability_Å3_per_formula_unit": 11.1, "electronic_permittivity_tensor": [[3.44, 0, 0.07], [0, 3.58, 0], [0.07, 0, 3.45]], "born_charges_e": [{"site": "Lu1", "mean": 3.57, "tensor": [[3.19, -0.08, 0.19], [0.12, 3.67, 0.18], [0.15, 0.25, 3.84]]}, {"site": "Lu2", "mean": 3.82, "tensor": [[3.92, -0.09, -0.09], [0, 3.71, 0.15], [-0.15, 0.08, 3.82]]}, {"site": "Ge", "mean": 3.31, "tensor": [[3.33, 0.33, 0.21], [0.13, 3.65, 0.07], [0.3, 0.1, 2.96]]}, {"site": "O1", "mean": -2.05, "tensor": [[-2.34, 0.23, -0.13], [0.4, -1.9, 0.02], [-0.01, -0.01, -1.9]]}, {"site": "O2", "mean": -2.39, "tensor": [[-2.39, -0.21, -0.18], [-0.33, -2.36, 0.09], [-0.15, 0.07, -2.41]]}, {"site": "O3", "mean": -2.09, "tensor": [[-1.87, -0.04, 0.12], [-0.03, -1.94, 0.27], [0.03, 0.5, -2.46]]}, {"site": "O4", "mean": -2.05, "tensor": [[-1.4, -0.06, 0.02], [0, -2.17, -0.18], [0, -0.36, -2.59]]}, {"site": "O5", "mean": -2.11, "tensor": [[-2.44, 0.47, -0.14], [0.44, -2.66, 0.02], [-0.16, 0.02, -1.24]]}]}, "structure": {"cell": {"a": 9.167, "b": 6.793, "c": 6.652, "beta": 98.05}, "sites": [["Lu", "4e", 0.0324, 0.1193, 0.2262], ["Lu", "4e", 0.3478, 0.1433, 0.9744], ["Ge", "4e", 0.3002, 0.6039, -0.0203], ["O", "4e", 0.1073, 0.648, 0.969], ["O", "4e", 0.1049, 0.1196, 0.9115], ["O", "4e", 0.281, 0.0672, 0.2734], ["O", "4e", 0.3632, 0.0744, 0.6583], ["O", "4e", 0.404, 0.6835, 0.4853]], "relaxed_in": "r²SCAN", "starting_structure": "a calculated one from the Open Quantum Materials Database"}, "ground_state": {"method": "r²SCAN", "program": "dft", "energy_above_hull_meV_per_atom": 13, "magnetic_order": "none"}, "run_times": {"this_property": ["HSE06 single point (32 atoms, 8 k-points): 62 s on 16 vCPUs (Intel Xeon).", "HSE06 DFPT permittivity and Born charges with their ground state (32 atoms, 8 k-points, further k-points of its own for the field's response): 2.6 min on 16 vCPUs (AMD EPYC).", "Together these used 58 vCPU-minutes."]}}